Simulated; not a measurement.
{"reaction": "Si(NMe2)3(OAc) → Si(NMe2)3 + OAc", "what": "Loss of OAc from (acetato)tris(dimethylamino)silane as a radical, in the gas", "ligands": {"NMe2": "dimethylamido", "OAc": "acetato"}, "about": "Each species is calculated as one uncharged molecule in vacuum, in its lowest form found, whatever its form in a real solid, liquid or vapour. Molecules are chosen to fill series, and some have never been made.", "series": ["Loss of OAc from M(NMe2)3(OAc) as a radical, in the gas", "Loss of X from Si(NMe2)3X as a radical, in the gas", "Loss of OAc from Si(OAc)Z3 as a radical, in the gas"], "method": {"program": "The DFT code, in Gaussian basis sets, with all electrons and scalar relativity (X2C).", "structures": "Shapes, conformers and spins were searched with the learned potential OrbMol-v2. The lowest few of each spin were then relaxed in PBE0-D3(BJ), which also gave the harmonic vibrations. That used x2c-TZVPPall on C and H, and the energies' basis on other atoms.", "energies": "Single points on those structures, each with a search for lower electronic states, in x2c-TZVPPall (quadruple zeta from K on) with added diffuse functions, and with no counterpoise correction. Open shells are unrestricted, and so is a singlet where that lowers it. Each species has the spin that is lowest in ωB97M-V, which is the main method. ωB97M(2) is a double hybrid.", "CCSD(T)": "On restricted Hartree–Fock orbitals, in x2c-TZVPPall, plus MP2's change on going to x2c-QZVPPall with added diffuse functions. Hf to Hg instead have cc-pwCVTZ-PP and cc-pwCVQZ-PP, with core potentials. The valence is correlated, with any shells just under it, and the rest is frozen. It isn't extrapolated to a complete basis. Where CCSD(T)'s reference wasn't Hartree–Fock's lowest determinant, both runs of MP2 kept that reference, by maximum overlap. ", "thermal_terms": "An ideal gas at 1 bar, of rigid rotors with PBE0-D3(BJ)'s unscaled harmonic vibrations. The entropy of modes under about 100 cm⁻¹ is damped by Grimme's formula. Only one conformer counts, so entropies and free energies of floppy molecules are rough. All the methods share these terms, and the spin–orbit shift.", "charges_and_bond_orders": "Intrinsic charges and spin populations come from the DFT code's own form of intrinsic atomic orbitals, and bond orders are Wiberg–Mayer indices in similar orbitals.", "spin_orbit_coupling": "Only degenerate radicals' first-order lowering is counted, from their PBE0 orbitals, or for a free atom from the DFT code's built-in PBE atom."}, "check_against_measurements": "This reaction counts as unchecked, as the check had too few cases like it. On 36 measured main-group bond enthalpies (nearly all to H, halogens or alkyls, and none of them to Ga or In), ωB97M-V is off by a mean of 10 kJ/mol (3.1%), and passes the marks that were set beforehand.", "check_of_the_search": "Of 139 random reactions that were searched again, with 2.5 times the effort and other random starts, 0 of 263 species and 2 of 32 saddles came out over 4 kJ/mol lower. The largest fall in a barrier was 41 kJ/mol (13%). The reaction enthalpies moved by a mean of 0.1 kJ/mol (0.04%). That leaves out 1 whose repeat hadn't ended.", "doubts": ["Some of these results are doubtful; see the notes after them."], "products_less_reactants": {"enthalpy_at_298_K_kJ_per_mol": {"ωB97M-V": 536.6, "PBE0-D3(BJ)": 490.1, "r²SCAN-D4": 469.7, "ωB97M(2)": 525.3, "CCSD(T)": 526.9}, "agreement": "The 5 values agree on its sign. They span 67 kJ/mol, or 12% of ωB97M-V's.", "its_parts_kJ_per_mol": {"ωB97M-V electronic energy": 551.4, "spin–orbit shift": 0.0, "PBE0-D3(BJ) zero-point energy": -17.3, "heating to 298 K": 2.4}, "PBE0-D3(BJ)_entropy_at_298_K_J_per_mol_K": 203, "ωB97M-V_Gibbs_energy_at_1_bar_kJ_per_mol": {"298 K": 476, "500 K": 434, "700 K": 393}, "D3(BJ)_dispersion's_part_of_PBE0's_value_kJ_per_mol": 18.9}, "the_broken_bond_in_PBE0-D3(BJ)": {"ligand": "OAc", "binds": "by 1 of its 2 possible donor atoms", "distances_Å": {"Si–O": [1.702, 3.05]}, "sum_of_those_bonds'_orders": 0.62, "relaxed_force_constant_N_per_m": 309, "ligand's_intrinsic_charge_e": -0.52, "ligand's_Bader_charge_e": -0.86, "electronic_energy_to_part_the_unrelaxed_fragments_kJ_per_mol": 529, "their_relaxation_afterwards_kJ_per_mol": {"the rest": -6, "the ligand": -18}}, "ceilings_on_the_rate": {"method": "A rough ceiling, as no path was searched: the equilibrium constant, times the rate at which the two products would rejoin if every collision of hard spheres 5 Å across did so, and at most kT/h. A barrier to rejoining, a change of spin or the need to line up makes the real rate lower, perhaps by powers of ten. It's the forward rate alone, in the high-pressure limit, so a small molecule at a reactor's pressure can be far slower, and a surface far faster. The rates aren't checked against measurements, and an error of 10 kJ/mol changes one 8-fold at 300 °C. The methods share their entropies, whose error can be tenfold too, and isn't in the spread.", "200 °C": {"log10_of_the_rate_per_s": {"ωB97M-V": -38.8, "PBE0-D3(BJ)": -33.6, "r²SCAN-D4": -31.4, "ωB97M(2)": -37.5, "CCSD(T)": -37.7}, "spread_across_methods_in_powers_of_ten": 7.4, "in_ωB97M-V": {"set_by": "the products' parting", "ΔH_kJ_per_mol": 535, "log10_of_the_prefactor_of_exp(−ΔH/RT)_per_s": 20.3}}, "300 °C": {"log10_of_the_rate_per_s": {"ωB97M-V": -28.5, "PBE0-D3(BJ)": -24.2, "r²SCAN-D4": -22.4, "ωB97M(2)": -27.4, "CCSD(T)": -27.6}, "spread_across_methods_in_powers_of_ten": 6.1, "in_ωB97M-V": {"set_by": "the products' parting", "ΔH_kJ_per_mol": 535, "log10_of_the_prefactor_of_exp(−ΔH/RT)_per_s": 20.3}}, "400 °C": {"log10_of_the_rate_per_s": {"ωB97M-V": -21.2, "PBE0-D3(BJ)": -17.6, "r²SCAN-D4": -16.0, "ωB97M(2)": -20.3, "CCSD(T)": -20.5}, "spread_across_methods_in_powers_of_ten": 5.2, "in_ωB97M-V": {"set_by": "the products' parting", "ΔH_kJ_per_mol": 534, "log10_of_the_prefactor_of_exp(−ΔH/RT)_per_s": 20.2}}}, "species": [{"species": "Si(NMe2)3(OAc)", "name": "(acetato)tris(dimethylamino)silane", "formula": "C8H21N3O2Si", "spin": "singlet", "starts_relaxed": {"by the learned potential": 40, "by DFT, until clearly higher": 2}, "in_PBE0-D3(BJ)": {"bonds_to_the_centre": [{"ligand": "NMe2", "count": 3, "distances_Å": {"Si–N": 1.701}, "bond_order": 0.85, "relaxed_force_constant_N_per_m": 454, "ligand's_intrinsic_charge_e": -0.35}, {"ligand": "OAc", "count": 1, "binds": "by 1 of its 2 possible donor atoms", "distances_Å": {"Si–O": [1.702, 3.05]}, "sum_of_those_bonds'_orders": 0.62, "relaxed_force_constant_N_per_m": 309, "ligand's_intrinsic_charge_e": -0.52}], "angles_degrees": {"N–Si–N": [109, 113, 114], "N–Si–O": [102, 108, 111]}, "centre's_charge_e": {"intrinsic": 1.57, "Bader": 3.18}, "dipole_moment_D": 1.81, "highest_filled_level_eV": -6.27, "orbital_gap_eV": 6.0, "zero_point_energy_kJ_per_mol": 792.4, "entropy_at_298_K_J_per_mol_K": 592, "strongest_harmonic_infrared_bands_[cm⁻¹,km/mol]": [[1032, 548], [1305, 377], [1795, 264], [2982, 248], [2988, 209]], "atoms_Å": "Si 0.000 0.000 0.000; C 0.718 -2.086 -1.690; N 0.985 -1.286 -0.519; C 2.094 -1.765 0.265; H 0.538 -3.137 -1.424; H 1.568 -2.065 -2.384; H -0.165 -1.723 -2.215; H 3.012 -1.806 -0.337; H 1.913 -2.776 0.655; H 2.278 -1.104 1.112; C 0.693 0.945 2.511; N 0.801 1.046 1.078; C 1.851 1.932 0.640; H 1.626 0.582 2.967; H 0.473 1.923 2.957; H -0.107 0.258 2.781; H 1.874 1.992 -0.448; H 1.694 2.946 1.028; H 2.839 1.596 0.985; C -2.474 0.470 1.038; N -1.461 -0.504 0.708; C -1.979 -1.843 0.570; H -2.030 1.462 1.140; H -3.257 0.522 0.269; H -2.958 0.221 1.990; H -2.712 -1.916 -0.243; H -1.168 -2.541 0.360; H -2.466 -2.162 1.499; O -0.279 1.009 -1.342; C -1.218 0.857 -2.272; C -1.321 2.054 -3.168; O -1.901 -0.130 -2.381; H -2.085 1.891 -3.924; H -1.562 2.937 -2.574; H -0.356 2.240 -3.642"}}, {"species": "Si(NMe2)3", "name": "tris(dimethylamido)silicon", "formula": "C6H18N3Si", "spin": "doublet", "⟨S²⟩_in_ωB97M-V": 0.752, "starts_relaxed": {"by the learned potential": 32, "by DFT, until clearly higher": 1}, "in_PBE0-D3(BJ)": {"bonds_to_the_centre": [{"ligand": "NMe2", "count": 3, "distances_Å": {"Si–N": 1.728}, "bond_order": 0.89, "relaxed_force_constant_N_per_m": 370, "ligand's_intrinsic_charge_e": -0.33}], "angles_degrees": {"N–Si–N": [108, 110]}, "centre's_charge_e": {"intrinsic": 1.02, "Bader": 2.32}, "centre's_intrinsic_spin_population": 0.68, "dipole_moment_D": 0.96, "highest_filled_level_eV": -4.45, "orbital_gap_eV": 3.3, "zero_point_energy_kJ_per_mol": 650.1, "entropy_at_298_K_J_per_mol_K": 510, "strongest_harmonic_infrared_bands_[cm⁻¹,km/mol]": [[1016, 439], [1243, 182], [1325, 171], [2982, 630], [3016, 274]], "atoms_Å": "Si 0.000 0.000 0.000; C -2.294 -1.256 -1.024; N -1.234 -1.208 -0.052; C -1.082 -2.426 0.703; H -3.261 -1.434 -0.537; H -2.355 -0.309 -1.560; H -2.146 -2.060 -1.758; H -0.238 -2.343 1.391; H -0.901 -3.293 0.054; H -1.980 -2.638 1.297; C 0.064 0.941 -2.590; N -0.280 1.191 -1.214; C -0.769 2.521 -0.964; H -0.813 1.019 -3.247; H 0.477 -0.064 -2.700; H 0.816 1.653 -2.955; H -0.973 2.652 0.098; H -1.700 2.715 -1.516; H -0.042 3.284 -1.272; C 1.098 1.516 2.009; N -0.021 0.727 1.562; C -1.047 0.552 2.556; H 1.855 1.578 1.225; H 1.572 1.080 2.899; H 0.791 2.539 2.265; H -0.662 0.051 3.454; H -1.862 -0.047 2.151; H -1.459 1.520 2.874"}}, {"species": "OAc", "name": "the neutral radical of the acetato ligand", "formula": "C2H3O2", "smiles": "CC([O])=O", "spin": "doublet", "⟨S²⟩_in_ωB97M-V": 0.757}], "notes_on_the_results": {"doubts": ["The DFT code warned of OAc in CCSD(T) (other roots, reference not lowest), so that method's value is less sure."]}, "run_times": ["search over shapes, conformers and spins, with the learned potential OrbMol-v2, 3 runs (7 to 35 atoms): 19 to 267 s each on 4 vCPUs (AMD EPYC).", "PBE0-D3(BJ) relaxations and vibrations, in the DFT code, 2 runs (28 to 35 atoms): 95 to 375 s each on 16 vCPUs (AMD EPYC).", "single points in four functionals, with PBE0's charges and bond orders, in the DFT code, 2 runs (28 to 35 atoms): 55 to 153 s each on 16 vCPUs (AMD EPYC).", "PBE0-D3(BJ) relaxations and vibrations, in the DFT code (7 atoms): 73 s on 4 vCPUs (AMD EPYC).", "single points in four functionals, with PBE0's charges and bond orders, in the DFT code (7 atoms): 21 s on 4 vCPUs (AMD EPYC).", "CCSD(T) in a triple-zeta basis, and MP2 in a quadruple-zeta one, in the DFT code, 2 runs (28 to 35 atoms): 60 to 63 s each on one H200.", "CCSD(T) in a triple-zeta basis, and MP2 in a quadruple-zeta one, in the DFT code, 2 runs (7 atoms): 58 to 77 s each on 8 vCPUs (AMD EPYC, Intel Xeon).", "PBE0-D3(BJ) single points of the two unrelaxed fragments, in the DFT code (28 atoms): 10 s on 8 vCPUs (AMD EPYC)."]}